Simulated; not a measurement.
{"formula": "SrAl2O4", "space_group": "C2", "property": "surface energy and band edges", "of": {"face": "(0 0 1)", "terminations": ["Al, with O at 0.22 Å beneath it as cut", "Sr, with O at 0.13 Å beneath it as cut"]}, "method": {"name": "r²SCAN on a slab, with HSE06 for the band edges that are marked so", "program": "dft", "known_error": "In our tests on ten faces, ionisation energies were on average 0.4 eV off in HSE06 and 0.8 in r²SCAN, and up to 1.1 and 1.7 too low (MgO), and seven faces' affinities 0.3 and 0.4 eV off on average, and up to 0.9 and 1.2; the surface energy is untested."}, "notes": ["The band edges are the crystal's own, and leave out the face's states in the gap, which either side may hold.", "The cut breaks 13.2 Sr–O (2.56 to 2.96 Å) and 4.4 Al–O (1.75 Å) bonds per nm², for the two new faces together.", "The slab's two sides differ, so its energy and stress are their means, and any pair of numbers is in the order of the terminations.", "The slab is bare and stoichiometric. A learned potential (PET-OMat) chose its cut and starting positions, from which r²SCAN relaxed it, with its middle held. A reconstruction may have been missed.", "The remaining notes are on the crystal's structure and ground state.", "The gap in r²SCAN is typically 20 to 30% too narrow, by our tests."], "caution": "The crystal's structure or ground state is in some doubt; see the notes after the results.", "structure": {"cell": {"a": 8.974, "b": 5.069, "c": 8.502, "beta": 93.64}, "sites": [["Sr", "4c", 0.0126, 0, 0.2413], ["Al", "4c", 0.1659, 0.4799, 0.5529], ["Al", "4c", 0.1671, 0.5339, 0.9437], ["O", "2a", 0, 0.6722, 0], ["O", "2b", 0, 0.3044, 0.5], ["O", "4c", 0.1667, 0.6128, 0.7434], ["O", "4c", 0.1735, 0.1909, 0.9699], ["O", "4c", 0.1867, 0.7507, 0.4295]], "relaxed_in": "r²SCAN", "starting_structure": "a calculated one from the Materials Project", "slab": {"atoms": 42, "thickness_A": 25.5, "surface_cell": {"a": 5.07, "b": 5.15, "gamma": 119.5}}}, "values": {"mean_surface_energy_J_per_m2": 1.32, "ionisation_energy_eV": [6.87, 6.24], "electron_affinity_eV": [2.0, 1.37], "ionisation_energy_hse06_eV": [7.63, 7.01], "electron_affinity_hse06_eV": [1.74, 1.12], "filled_surface_states_above_valence_top_eV": 1.25, "mean_tensile_surface_stress_averaged_over_directions_N_per_m": -0.3, "outer_atoms_move_out_from_slab_middle_A": [{"Al": -0.36}, {"Sr": -0.32}]}, "ground_state": {"method": "r²SCAN", "program": "dft", "energy_above_hull_meV_per_atom": 15, "magnetic_order": "none"}, "notes_on_the_results": {"notes": ["Another cut of this face gives 1.31 J/m², as the mean of its two sides.", "The remaining notes are on the crystal's structure and ground state.", "The crystal lies 15 meV per atom above another structure of this formula, a measured one (COD 2002284) in space group P2_1."]}, "run_times": {"this_property": ["The learned potential PET-OMat, first guess at the structure, which DFT may not use (14 atoms): 8 s on 4 vCPUs (AMD EPYC).", "The learned potential PET-OMat, screening and relaxations of candidate slabs, 4 runs (at most 128 atoms): from 4.1 min (1 face) to 18 min (13 faces) on 16 vCPUs (AMD EPYC), summing to 32 min.", "r²SCAN single point, 16 runs: from 10 s (28 atoms, 16 k-points, cell with vacuum) to 4.4 min (70 atoms, 77 k-points, cell with vacuum) on 16 vCPUs (AMD EPYC), summing to 14 min.", "r²SCAN single point, 6 runs: from 11 s (14 atoms, 48 k-points) to 18 s (14 atoms, 72 k-points) on 4 vCPUs (AMD EPYC), summing to 89 s.", "r²SCAN relaxation in a fixed cell, 6 runs (cell with vacuum): from 15 s (28 atoms, 16 k-points, 7 steps) to 78 s (70 atoms, 8 k-points, 10 steps) on 16 vCPUs (AMD EPYC), summing to 3.3 min.", "r²SCAN single point with band energies, 3 runs (cell with vacuum): from 46 s (42 atoms, 16 k-points, bands at 38 k-points) to 92 s (70 atoms, 12 k-points, bands at 29 k-points) on 16 vCPUs (AMD EPYC), summing to 3.1 min.", "r²SCAN single point with band energies, 2 runs (14 atoms, bands at 1 k-point): 9 s (30 k-points) and 11 s (48 k-points) on 4 vCPUs (AMD EPYC).", "HSE06 single point with band energies (14 atoms, 30 k-points, bands at 4 k-points): 15 s on 16 vCPUs (AMD EPYC).", "HSE06 single point, 3 runs (cell with vacuum): from 15 s (28 atoms, 9 k-points) to 42 s (42 atoms, 6 k-points) on 16 vCPUs (AMD EPYC), summing to 80 s.", "Together these used 15 vCPU-hours.", "These runs were for 5 cuts of its faces together."]}}